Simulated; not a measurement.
{"step": "Ti(CH3)2Cp2* → Ti(CH2)(CH3)Cp2* + H*", "covered_by": "N(CH3)2*, 7 in the cell, or 3.9 a nm²", "abbreviations": {"Cp": "cyclopentadienyl, C5H5"}, "face": "C54-TiSi₂(111)", "about": "Part of a network of reactions for the thermal atomic layer deposition of TiSi2 on itself. The slab was cut from the crystal at rev-vdW-DF2's lattice (a = 4.805, b = 8.267, c = 8.541 Å), and is 6.9 Å thick, with its lowest 42% of atoms held and Si outermost. In rev-vdW-DF2 it had the lowest surface energy of 26 endings of 9 low-index faces that aren't polar, each in its smallest cell, at chemical potentials midway between those of the film's equilibria with its two neighbouring solids. In rev-vdW-DF2's tests of this slab with Cl, CO and an adatom, a finer k-mesh than the energies' moved an energy of adsorption by up to 0.01 eV (1.1%), a wider cell (where the site was the same) by 0.006 eV (0.5%), and more held layers by 0.04 eV (3.5%), where the percentages are of those energies' mean size. The film is taken to be this form of the crystal, though it may grow in another, or be amorphous.", "method": "Plane-wave PAW DFT in our DFT code. rev-vdW-DF2 made the structures and vibrations, from starts that learned potentials proposed, and r²SCAN+rVV10, optB88-vdW and RPBE are single points on those structures. optB88-vdW is close kin to rev-vdW-DF2, so their agreement shows little. RPBE has no dispersion, so it binds large fragments too weakly, to the slab and to each other. A star marks what is adsorbed. Energies are electronic, with no zero-point energy unless they say so. PET-MAD ran with D3 dispersion. The slab is Ti32Si64, with its lowest 40 atoms held, in a cell of 1.82 nm² by 27.5 Å, with a dipole correction. Its k-mesh is 2×2 shifted for structures and 2×2 shifted for energies, which are extrapolated from a Gaussian smearing of 0.2 eV. Each energy had a search for lower electronic states. rev-vdW-DF2's also tested for a magnet, and the other methods have spin only where it found one. In a bond or a structure the slab's atoms are marked (s) and the layer's (l), and z is from the slab's highest atom under the layer alone. Atoms count as bonded within 1.22 times the sum of their covalent radii plus 0.1 Å, and hollows of different stacking aren't told apart. Wavenumbers are with the slab held still, so by the reduced mass the stretch of a bond to one of its atoms is too low, by up to about half where that atom is much the lighter. The layer is held still too, so the stretch of a heavy atom's bond to one of its light atoms can be several times too low. The layer's copies are spectators, and whatever the equation names is added to them. Every structure has that same count, which stay whole on the slab but are arranged anew, and its energy is taken against the layer alone, as its own search arranged it, which needn't be the lowest way. What is added can squeeze the spectators into the rest of a small cell, which can cost more than on a wide face at this coverage. Only a metal atom that is added, bare or in a complex, may bond to spectators, and not if one of its ligands is their like. Any other bond to one counts as another species, and so as another step. Whether such a layer would form, or last at a process's temperature, isn't tested here. Each reactant and product is at its lowest found, in a cell of its own with the whole layer. But Ti(CH3)2Cp2* was sought by landing the free molecule, so a lower form may lie behind a barrier. A path may pass through such a form, and the values still count from the given one.", "the_layer_alone_in_rev-vdW-DF2": {"copies_by_their_bonds": {"N to 1 Si and 1 Ti": 5, "N to 1 Si": 2}}, "search": "The learned potential PET-MAD began 18 scans and 40 guesses with the bonds half made, tried tops in 112 further arrangements of the spectators, and refined the lowest. DFT tried 2 of its lowest paths, and a lower one may exist. Moves between sites, of the spectators too, are taken to be faster than the step.", "known_errors": ["Against 15 barriers of small molecules on Ru, Rh, Ir and NiAl, derived from measurements (three are those of functionals that match molecular beams, one of them RPBE), the mean absolute error was 0.41 eV (46% of the mean size) in rev-vdW-DF2, 0.50 (55%) in r²SCAN+rVV10, 0.35 (39%) in optB88-vdW and 0.16 (18%) in RPBE. On average rev-vdW-DF2 put the 7 from the gas 0.56 eV (77%) too low, the 5 splittings on the surface 0.29 eV (31%) too low and the 3 recombinations 0.28 eV (22%) too high. In rev-vdW-DF2, 29 differences between them of over 0.2 eV (0.87 on average) were 58% off, and 86% had the right sign. So rev-vdW-DF2 missed our pass mark (0.2 eV and 25%, with differences under 50% off and 85% right in sign). RPBE met it. Trends between faces are barely tested. No measured case had a halogen, a precursor or a large ligand, or was on Mo or a silicide.", "In all 26 whole reactions that were checked against tabulated enthalpies (of metal halides, carbonyls and RuO₄), all four methods put the way from the gaseous precursor to the film too far uphill, by a mean 1.6 to 1.9 eV a molecule (47% to 57% of the mean size). Their spread doesn't show this error, and how it's shared among the steps is unknown.", "That check is of clean faces. Among spectators only two values were checked, water's binding among O on Ru and CO's barrier to burning among O on Rh (with 0.44 of a layer, against the measured 0.5), and the mean absolute error was 0.18 eV (20% of the mean size) in rev-vdW-DF2, 0.33 (37%) in r²SCAN+rVV10, 0.18 (21%) in optB88-vdW and 0.27 (30%) in RPBE. These are too few for a pass.", "A lower arrangement may exist. A fragment that is no step's reactant has seldom had such a start.", "Of 161 random states and tops on covered faces, a search twice as long from another seed found one lower by over 0.1 eV for 29 (18%), by 1.12 eV at most, and only a higher one for 25. It found one for 1 of the 2 that had none.", "In 14 random cases with no spin in the narrower cells, VASP's r²SCAN+rVV10 gave the saddles' heights over their two ends within 0.008 eV of this program's on average (1.0% of their mean size), and 0.04 eV at worst."], "outcome": "On the lowest proposed path DFT couldn't converge this step's saddle, so the barrier is only an estimate, which may be too high or too low. The top is no stationary point: DFT relaxed it with its reacting coordinates held where PET-MAD's path was highest, and with springs on any other bond within the adsorbate that was about to part. ", "top_above_the_reactants_eV": {"clean": {"rev-vdW-DF2": 0.48, "r²SCAN+rVV10": 0.47, "optB88-vdW": 0.63, "RPBE": 0.82}}, "top_above_the_free_molecule_eV": {"clean": {"rev-vdW-DF2": -0.19, "r²SCAN+rVV10": -0.23, "optB88-vdW": -0.18, "RPBE": 1.18}}, "in_rev-vdW-DF2": {"apart": {"Ti(CH3)2Cp2*": "it lies clear of the slab"}, "at_the_top": {"bonds_to_the_slab_Å": {"C6–Si(s)": [1.9], "C6–Ti(s)": [2.48], "H9–Ti(s)": [1.8], "H9–Si(s)": [1.83]}, "own_bonds_Å": {"Ti1–C2": 2.21, "Ti1–C6": 2.41, "Ti1–H7": 2.09, "Ti1–C10": 2.37, "Ti1–C12": 2.37, "C10–C12": 1.42, "Ti1–C14": 2.39, "C12–C14": 1.42, "Ti1–C16": 2.38, "C14–C16": 1.41, "Ti1–C18": 2.38, "C10–C18": 1.41, "C16–C18": 1.42, "Ti1–C20": 2.42, "Ti1–C22": 2.41, "C20–C22": 1.41, "Ti1–C24": 2.34, "C22–C24": 1.42, "Ti1–C26": 2.36, "C24–C26": 1.42, "Ti1–C28": 2.41, "C20–C28": 1.42, "C26–C28": 1.41}, "bader_charge_e": -1.04, "bader_charges_e": {"Ti1": 1.64, "C2": -0.36, "C6": -1.07, "C10": -0.15, "C12": -0.14, "C14": -0.11, "C16": -0.15, "C18": -0.13, "C20": -0.13, "C22": -0.12, "C24": -0.16, "C26": -0.15, "C28": -0.11}, "work_function_eV": {"the_layer_alone": 3.21, "with_it": 3.05}, "wavenumbers_cm-1": "608i 62 68 74 83 87 121 125 137 173 212 216 235 252 284 288 320 335 337 347 409 444 459 538 578 589 597 602 604 618 657 686 796 801 806 815 818 830 833 834 837 845 894 897 906 930 1012 1019 1023 1026 1062 1064 1068 1073 1103 1120 1133 1135 1242 1253 1259 1363 1367 1375 1377 1398 1410 1426 1432 1437 1441 1511 2848 2917 2984 3042 3062 3095 3109 3123 3133 3134 3149 3166 3169 3178 3195", "to_the_nearest_spectators_Å": ["H5–H(l) 2.05", "H13–H(l) 2.11", "H29–H(l) 2.14"]}}, "notes": ["In RPBE the reactant lies above the free molecule at this structure, so barriers and rates from that state mean little there."], "run_times": ["a search for a fragment's layers with the learned potential PET-MAD (222 atoms): 10,465 s on 16 vCPUs (Intel Xeon).", "anneals by molecular dynamics, and relaxations with a learned potential, and not DFT (159 atoms): 111 s on one shared H100.", "relaxations with a learned potential, and not DFT (159 atoms): 2 s on one shared H100.", "rev-vdW-DF2 relaxation of a slab in our DFT code, 5 runs (159 atoms): 265 to 838 s each on 16 vCPUs (AMD EPYC, Intel Xeon).", "rev-vdW-DF2 single point on a slab in our DFT code, with a search for lower electronic states, 4 runs (159 to 188 atoms): 41 to 240 s each on 16 vCPUs (AMD EPYC).", "a search for a fragment's poses with the learned potential PET-MAD (125 atoms): 930 s on 16 vCPUs (AMD EPYC).", "a search for a step's saddles with the learned potential PET-MAD, 2 runs (125 to 188 atoms): 4,407 to 4,820 s each on 16 vCPUs (AMD EPYC, Intel Xeon).", "a search for a fragment's poses among spectators with the learned potential PET-MAD (188 atoms): 947 s on 16 vCPUs (AMD EPYC).", "rev-vdW-DF2 search for a saddle and its ends in our DFT code, with the learned potential PET-MAD choosing the steps (188 atoms): 8,841 s on 16 vCPUs (AMD EPYC).", "r²SCAN+rVV10 single point on a slab in our DFT code, with a search for lower electronic states, 2 runs (159 to 188 atoms): 133 to 204 s each on 16 vCPUs (AMD EPYC, Intel Xeon).", "optB88-vdW single point on a slab in our DFT code, with a search for lower electronic states, 2 runs (159 to 188 atoms): 53 to 166 s each on 16 vCPUs (AMD EPYC, Intel Xeon).", "RPBE single point on a slab in our DFT code, with a search for lower electronic states, 2 runs (159 to 188 atoms): 41 to 76 s each on 16 vCPUs (AMD EPYC, Intel Xeon).", "rev-vdW-DF2 force constants of an adsorbate by finite differences in our DFT code, 5 runs (188 atoms): 744 to 1,334 s each on 16 vCPUs (AMD EPYC)."]}